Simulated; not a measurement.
{"formula": "Sr4MgZn", "space_group": "P4/mmm", "property": "relaxed structure and formation energy", "method": {"name": "r²SCAN", "program": "dft", "known_error": "On alloys and other crystals with few anions or none in our tests, it missed measured formation enthalpies by 0.05 eV per atom and volumes by 1.5% on average. Its competing phases and elements may have used any of our builds. Put on one zero, their energies agreed within 0.13 meV per atom in nine of ten, but about one magnetic run in fifty ended in another state."}, "notes": ["A learned potential took the relaxation's first steps, and DFT finished it. No distortion of lower symmetry was looked for, except any that an order of spins or orbitals brings, so the crystal may be unstable against one.", "The hull is built from a list of measured and predicted phases of these elements, in the same method. Most of those were relaxed by a learned potential and then loosely by DFT, which in a few left the potential's cell as it was.", "The states at the Fermi level are averaged over about 0.1 eV.", "A label such as Sr1 counts that element's sites, in the structure's order.", "The formation energy is relative to fcc Sr (ferromagnetic in r²SCAN, unlike the real metal; the moments lower that metal by about 8 meV per Sr atom), hcp Mg and hcp Zn.", "Our list of phases has no other structure of this formula, so none was compared."], "values": {"formation_energy_eV_per_atom": -0.069, "energy_above_hull_meV_per_atom": 25, "cohesive_energy_eV_per_atom": 1.8, "band_gap_eV": 0.0, "states_at_fermi_level_per_eV_per_atom": 0.92, "unenhanced_sommerfeld_coefficient_mJ_per_K2_per_mol_of_atoms": 2.17, "density_g_per_cm3": 3.02, "volume_Å3_per_atom": 40.28, "magnetic_order": "none", "dimensions_of_bonding": 3, "is_polar": false, "nearest_neighbours_Å": {"Sr–Zn": 3.41, "Sr–Mg": 3.59}, "neighbours": {"Sr1": "4 Zn at 3.41 Å and 9 Sr (1 at 3.69, 4 at 4.05 and 4 at 4.40 Å)", "Sr2": "4 Mg at 3.59 Å and 9 Sr (4 at 4.05, 1 at 4.34 and 4 at 4.40 Å)", "Mg": "8 Sr at 3.59 Å", "Zn": "8 Sr at 3.41 Å [cube]"}, "lowest_mixture_of_other_formulas": [{"formula": "Sr", "share_of_atoms": 0.417}, {"formula": "SrZn", "space_group": "Pnma", "share_of_atoms": 0.333, "formation_energy_eV_per_atom": -0.201, "structure_is_from": "the Materials Project"}, {"formula": "SrMg2", "space_group": "P6_3/mmc", "share_of_atoms": 0.25, "formation_energy_eV_per_atom": -0.111, "structure_is_from": "the Materials Project"}], "energy_above_that_mixture_meV_per_atom": 25}, "structure": {"cell": {"a": 4.055, "c": 14.702}, "sites": [["Sr", "2g", 0, 0, 0.3745], ["Sr", "2h", 0.5, 0.5, 0.1475], ["Mg", "1a", 0, 0, 0], ["Zn", "1d", 0.5, 0.5, 0.5]], "relaxed_in": "r²SCAN", "before_relaxation": {"source": "a calculated one from the Open Quantum Materials Database", "space_group": "P4/mmm", "cell": {"a": 4.048, "c": 14.384}, "sites": [["Sr", "2g", 0, 0, 0.3707], ["Sr", "2h", 0.5, 0.5, 0.1483], ["Mg", "1a", 0, 0, 0], ["Zn", "1d", 0.5, 0.5, 0.5]]}}, "notes_on_the_results": {"notes": ["The relaxed crystal is itself among the listed phases, one from OQMD.", "No moments survive from a start with parallel spins."]}, "run_times": {"relaxation_and_ground_state": ["The learned potential PET-MAD, first guess at the structure, which DFT may not use (6 atoms): 12 s on 4 vCPUs (AMD EPYC).", "r²SCAN single point, 3 runs (6 atoms): from 7 s (144 k-points, light settings) to 16 s (36 k-points, spin-polarised) on 4 vCPUs (AMD EPYC), summing to 38 s.", "r²SCAN relaxation (6 atoms, 243 k-points, 5 steps): 19 s on 4 vCPUs (AMD EPYC).", "r²SCAN relaxation (6 atoms, 392 k-points, 4 steps): 18 s on 16 vCPUs (Intel Xeon).", "r²SCAN single point with band energies (6 atoms, 196 k-points, bands at 111 k-points): 15 s on 4 vCPUs (AMD EPYC).", "Together these used 10 vCPU-minutes."]}}